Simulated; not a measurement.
{"formula": "Sr2B5O9(OH)·H2O", "space_group": "P1", "property": "surface energy and band edges", "of": {"face": "(1 0 -2)", "terminations": ["OH, with BO at 0.18 Å beneath it as cut", "O, with O at 0.10 Å, O at 0.19 Å and Sr3O at 0.53 Å beneath it as cut"]}, "method": {"name": "r²SCAN on a slab", "program": "dft"}, "notes": ["The cut breaks 11.1 Sr–O (2.52 to 2.79 Å) and 3.7 B–O (1.47 to 1.51 Å) bonds per nm², for the two new faces together.", "The slab's two sides differ, so its energy and stress are their means, and any pair of numbers is in the order of the terminations.", "The slab is bare and stoichiometric. A learned potential (PET-OMat) chose its cut.", "The remaining notes are on the crystal's structure and ground state.", "The gap in r²SCAN is typically 20 to 30% too narrow, by our tests."], "caution": "Some of these results are doubtful; see the notes after them.", "structure": {"cell": {"a": 6.495, "b": 6.512, "c": 11.329, "alpha": 88.33, "beta": 86.12, "gamma": 61.37}, "sites": [["Sr", "1a", 0, 0, 0], ["Sr", "1a", 0.0033, 0.813, 0.4759], ["Sr", "1a", 0.4132, 0.9532, 0.6879], ["Sr", "1a", 0.4126, 0.4544, 0.1946], ["H", "1a", 0.925, 0.6468, 0.7259], ["H", "1a", 0.9633, 0.2597, 0.2273], ["H", "1a", 0.8685, 0.2076, 0.7617], ["H", "1a", 0.8976, 0.7481, 0.2353], ["H", "1a", 0.9232, 0.9395, 0.7349], ["H", "1a", 0.9198, 1.0316, 0.233], ["B", "1a", 0.3119, 0.3432, 0.9563], ["B", "1a", 0.353, 0.1617, 0.4163], ["B", "1a", 0.4028, 0.4138, 0.7477], ["B", "1a", 0.4158, 0.9181, 0.2393], ["B", "1a", 0.4949, 0.6029, 0.9089], ["B", "1a", 0.493, 0.4109, 0.5218], ["B", "1a", 0.5301, 0.9153, 0.0144], ["B", "1a", 0.5754, 0.7247, 0.4329], ["B", "1a", 0.8715, 0.5236, 0.9949], ["B", "1a", 0.9055, 0.3313, 0.4746], ["O", "1a", 0.0163, 0.7919, 0.2487], ["O", "1a", 0.0963, 0.3571, 0.0148], ["O", "1a", 0.1381, 0.1691, 0.4789], ["O", "1a", 0.3097, 0.3139, 0.8276], ["O", "1a", 0.3185, 0.5623, 0.9772], ["O", "1a", 0.3363, 0.1367, 0.2852], ["O", "1a", 0.3727, 0.372, 0.4266], ["O", "1a", 0.3987, 0.3584, 0.6333], ["O", "1a", 0.4004, 0.881, 0.1228], ["O", "1a", 0.4413, 0.8475, 0.9156], ["O", "1a", 0.441, 0.6571, 0.5192], ["O", "1a", 0.497, 0.5499, 0.7811], ["O", "1a", 0.5033, 0.7252, 0.3109], ["O", "1a", 0.5109, 0.1457, 0.0079], ["O", "1a", 0.5511, 0.9525, 0.4603], ["O", "1a", 0.7306, 0.4449, 0.9512], ["O", "1a", 0.7499, 0.2541, 0.5118], ["O", "1a", 0.7867, 0.7529, 0.0234], ["O", "1a", 0.8305, 0.5535, 0.4344], ["O", "1a", 0.8507, 0.2111, 0.2076], ["O", "1a", 0.8512, 0.7934, 0.6846], ["O", "1a", 0.9887, 0.0471, 0.7706]], "relaxed_in": "r²SCAN", "starting_structure": "a measured one from the Crystallography Open Database", "slab": {"atoms": 210, "thickness_A": 19.5, "surface_cell": {"a": 6.51, "b": 16.56, "gamma": 89.9}}}, "values": {"mean_surface_energy_J_per_m2": null, "ionisation_energy_eV": null, "electron_affinity_eV": null}, "ground_state": {"method": "r²SCAN", "program": "dft", "energy_above_hull_meV_per_atom": 0, "magnetic_order": "none"}, "notes_on_the_results": {"notes": ["As cut, the slab has an electric field inside, from a polar cut or from charge that passes between its sides, and it wasn't relaxed. Another termination of this face needn't have one. Such a field tilts a slab's levels, and makes its energy depend on its thickness. So its figures are unreliable, and none is given as a value."], "on_the_method": {"known_error": "None applies, since it gives no value."}}, "run_times": {"this_property": ["The learned potential PET-OMat, first guess at the structure, which DFT may not use (42 atoms): 25 s on 4 vCPUs (AMD EPYC).", "The learned potential PET-OMat, screening and relaxations of candidate slabs, 7 runs: from 3.5 min (at most 128 atoms, 1 face) to 22 min (at most 128 atoms, 13 faces) on 16 vCPUs (AMD EPYC), summing to 59 min.", "r²SCAN single point, 30 runs: from 15 s (42 atoms, 40 k-points) to 13 min (210 atoms, 45 k-points, cell with vacuum) on 16 vCPUs, summing to 90 min.", "r²SCAN single point with band energies, 2 runs (42 atoms, bands at 1 k-point): 11 s (24 k-points) and 11 s (18 k-points) on 16 vCPUs (AMD EPYC).", "HSE06 single point with band energies (42 atoms, 18 k-points, bands at 2 k-points): 41 s on 16 vCPUs (Intel Xeon).", "Together these used 40 vCPU-hours.", "These runs were for 10 cuts of its faces together."]}}